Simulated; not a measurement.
{"material": "amorphous Hf₂Si₂O₅N₂", "defect": "Pb in place of Hf", "method": "These results are calculated by density functional theory, in the hybrid HSE06 unless a key names another functional. The film is modelled by 6 periodic cells, with no surface, which were chosen from 12 for a low energy, a wide gap and few dangling bonds. First the learned potential PET-MAD-S 1.6 quenched them from the melt at about 70 K/ps, with springs to keep hot anions from pairing. r²SCAN then aged each by keeping whichever of over 100 local disturbances lowered it, and r²SCAN+rVV10 relaxed it to zero stress. Plain r²SCAN then relaxed its atoms once more. Each site is a random Hf atom of a cell. The film only relaxes about the defect, and isn't melted or annealed with it, so an impurity that was there during growth may be bonded otherwise. Our plane-wave PAW DFT code relaxed each charge at fixed volume and spin, first in r²SCAN (500 eV) from distorted starts and from the neighbouring charges' structures, and then in HSE06 (450 eV) from the best of those, at Γ. Spin–orbit coupling and zero-point motion are left out. Charged cells have Kumagai and Oba's correction, and vertical levels that of Gake et al., both in our own code, with the film's dielectric constants from perturbation theory in r²SCAN, at Γ in one to three of its cells.", "known_error": "In our tests, mostly on vacancies, H and main-group guests in oxides and nitrides, a site's thermodynamic level in HSE06 moved by 0.05 eV in VASP at the same structures (root mean square), by 0.2 in a cell four times as large, and by 0.2 with 60% more starts, which moved a mean of six sites by 0.1. Most hardly moved, and a few by 1 eV or more. Those starts moved HSE06's vertical levels by 0.4 eV, and formation energies in both HSE06 and r²SCAN by 0.2, apart from two sites in Si₃N₄. Where we compared them, HSE06's gaps of such cells lay from about 1.5 eV under measured ones (SiO₂ and AlN) to about 1 over (Nb₂O₅), so whether a level near an edge is in a real film's gap isn't settled.", "check_against_measurements": "We found no measured level of an identified defect in an amorphous nitride. In HSE06, eleven vertical levels in amorphous oxides were 0.9 eV from measured absorption, photoemission and detrapping energies (root mean square), which misses our bar of 0.6, though an absorption also has the attraction that these leave out. The error in a change was 1.2 eV, against 2.1 for predicting none. HSE06's thermodynamic levels in two silicate glasses failed against redox potentials in melts: under 80% of pairs were in order, and changes were worse than predicting none. A melt compensates each charge and these cells don't, and the errors follow the defect's charge, by about 1 eV for each unit.", "definitions": "A level is the Fermi level at which two relaxed charges are equal in energy, whatever barrier lies between them. A vertical level keeps the atoms of its first charge, and has no attraction between electron and hole. Each method's edges are its own highest filled and lowest empty levels of the same cell with nothing added. They can be tail states, and they and the film's own traps can lie on the miscoordinated atoms that a fast quench leaves. U is the level at which a charge gains an electron less that at which it loses one. It is given only at sites where every carrier is on or beside the defect, and the spin on the Pb changes in both steps with no bond between anions made or broken, so its mean needn't be the difference of the mean levels. A carrier counts as spread if under about half of it lies in a sphere of 15 atoms' volume. So small a cell can't hold a shallow, hydrogen-like state. A state with no unpaired electron is spin-restricted. Each method has its own state of each charge, which is the lowest that it found, except that one with a spread carrier has to be 0.7 eV lower to count, and one with a carrier trapped elsewhere 0.5 eV. Charges that weren't tried can be lower, as the film itself can trap further carriers. A bond is any contact within 0.45 Å of the covalent radii's sum that no third atom bridges at over 80°. Formation energies have the Fermi level at the method's own valence edge, and exchange atoms with fcc Pb and hcp Hf. They leave out what the glass itself gained, where undoing the defect shows a gain. If the Pb held all the change, its formal valence would be the charge plus 4. An atom's spin or share is that in its Voronoi cell.", "charges_tried": ["+1", "0", "−1", "−2"], "site": "1 of 6", "place_angstrom": [7.2, 9.18, 2.26], "bonds_of_the_Hf_that_was_there_in_r2scan": "O at 1.99, N at 1.99, O at 2.05, O at 2.10, O at 2.23, O at 2.48 Å", "the_host_cells_atoms_by_number_of_bonds_in_r2scan": {"Hf": {"5": 2, "6": 12, "7": 4, "8": 2}, "N": {"3": 13, "4": 7}, "O": {"2": 14, "3": 32, "4": 4}, "Si": {"4": 19, "5": 1}}, "structure_before_relaxing_made_from_the_r2scan_host": {"lattice_angstrom": [[10.863, -0.011, -0.057], [-0.015, 11.334, -0.1], [-0.055, -0.101, 10.907]], "positions_angstrom": {"Hf1": [5.56, 5.99, 1.09], "Hf2": [10.49, 3.2, 0.88], "Hf3": [9.52, 10.22, 4.13], "Hf4": [1.74, 9.05, 3.22], "Hf5": [0.62, 1.36, 3.34], "Hf6": [0.44, 8.53, 8.6], "Hf7": [5.23, 2.88, 7.37], "Hf8": [8.93, 10.75, 7.78], "Hf9": [5.59, 2.89, 0.11], "Hf10": [8.07, 7.49, 9.51], "Hf11": [2.62, 6.98, -0.05], "Hf12": [9.38, 11.02, 0.49], "Hf13": [0.85, 6.94, 5.87], "Hf14": [4.26, 0.03, 8.98], "Hf15": [10.67, 5.39, 9.51], "Hf16": [6.47, 11.1, 5.69], "Hf17": [3.27, 2.99, 2.27], "Hf18": [4.59, 8.29, 8.82], "Hf19": [2.56, 3.46, 9.36], "N20": [7.0, 2.75, 9.11], "N21": [5.1, 4.14, 2.03], "N22": [2.23, 5.58, 9.17], "N23": [4.67, 9.85, 10.13], "N24": [9.68, 6.85, 2.06], "N25": [2.04, 5.26, 6.29], "N26": [10.22, 7.36, 10.27], "N27": [6.91, 11.38, 7.78], "N28": [9.02, 3.53, 5.25], "N29": [5.99, 0.71, 10.44], "N30": [1.25, 2.93, 7.61], "N31": [9.37, 4.76, 0.18], "N32": [6.93, 4.03, 6.92], "N33": [4.03, 9.88, 7.51], "N34": [10.29, 5.86, 4.64], "N35": [5.71, 10.43, 1.79], "N36": [9.92, 0.91, 4.51], "N37": [3.99, 7.01, 7.16], "N38": [10.77, 8.49, 4.27], "N39": [1.44, 8.73, 6.78], "O40": [5.97, 8.06, 5.44], "O41": [4.52, 6.98, 10.51], "O42": [7.49, 5.12, 2.25], "O43": [2.63, 1.54, 3.88], "O44": [8.59, 0.45, 9.8], "O45": [7.48, 9.78, 0.13], "O46": [3.98, 4.35, 7.9], "O47": [4.36, 6.35, 4.48], "O48": [6.58, 3.48, 4.19], "O49": [6.21, 7.43, 2.85], "O50": [7.31, 10.29, 3.91], "O51": [8.21, 5.63, 8.79], "O52": [10.8, 1.52, 9.41], "O53": [7.52, 6.92, 0.5], "O54": [7.28, 5.79, 4.95], "O55": [7.12, 2.6, 1.53], "O56": [4.32, 2.18, 9.01], "O57": [5.87, 4.69, 10.51], "O58": [2.36, 0.46, 9.53], "O59": [0.76, 3.68, 10.27], "O60": [2.21, 8.35, 9.6], "O61": [2.5, 11.21, 5.72], "O62": [3.27, 2.7, 5.91], "O63": [0.99, 5.91, 0.66], "O64": [4.84, 1.06, 6.47], "O65": [6.5, 8.06, 8.6], "O66": [8.31, 7.91, 4.08], "O67": [3.19, 10.23, 2.58], "O68": [10.83, 6.69, 7.71], "O69": [9.93, 1.3, 1.49], "O70": [3.46, 3.32, 0.24], "O71": [1.38, 2.49, 1.76], "O72": [0.21, 10.65, 8.16], "O73": [9.12, 9.87, 2.11], "O74": [4.37, 1.33, 1.89], "O75": [9.16, 8.94, 8.51], "O76": [7.44, 1.4, 5.53], "O77": [3.6, 6.52, 1.88], "O78": [3.47, 8.83, 5.09], "O79": [0.75, 3.29, 4.92], "O80": [4.76, 11.59, 4.2], "O81": [8.56, 10.22, 5.97], "O82": [10.22, 3.71, 2.81], "O83": [2.68, 4.52, 3.42], "O84": [9.56, 3.7, 8.35], "O85": [0.22, 10.55, 10.66], "O86": [1.2, 8.28, 1.44], "O87": [1.98, 7.05, 3.89], "O88": [0.59, 10.74, 3.11], "O89": [9.6, 1.49, 7.09], "Si90": [9.81, 7.2, 3.74], "Si91": [3.15, 6.04, 3.4], "Si92": [1.84, 3.57, 6.14], "Si93": [4.4, 7.53, 5.61], "Si94": [0.8, 0.15, 9.53], "Si95": [2.78, 9.71, 6.39], "Si96": [9.0, 1.84, 5.51], "Si97": [4.45, 11.24, 2.57], "Si98": [10.89, 7.21, 0.93], "Si99": [6.84, 7.2, 4.36], "Si100": [6.62, 3.7, 2.58], "Si101": [10.59, 2.44, 8.05], "Si102": [8.58, 5.79, 1.21], "Si103": [3.05, 5.69, 7.61], "Si104": [5.96, 10.59, 0.13], "Si105": [7.14, 1.05, 9.25], "Si106": [7.87, 4.06, 8.36], "Si107": [10.3, 4.21, 4.35], "Si108": [3.53, 1.07, 5.26], "Si109": [7.45, 4.24, 5.35], "Pb110": [7.2, 9.18, 2.26]}}, "gap_in_hse06_ev": 4.63, "gap_in_r2scan_ev": 3.72, "levels": [{"charges": "+1/0", "above_valence_edge_in_hse06_ev": 0.81, "below_conduction_edge_in_hse06_ev": 3.83, "above_valence_edge_in_r2scan_ev": 0.27, "notes_on_hse06": ["Here a carrier lies mainly on the film's atoms beyond the defect's first neighbours at charge +1, in a trap that the film has anyway or that the defect made."]}, {"charges": "0/−1", "above_valence_edge_in_hse06_ev": 1.55, "below_conduction_edge_in_hse06_ev": 3.09, "above_valence_edge_in_r2scan_ev": 0.89}, {"charges": "−1/−2", "above_valence_edge_in_hse06_ev": 1.84, "below_conduction_edge_in_hse06_ev": 2.79, "above_valence_edge_in_r2scan_ev": 1.31}], "vertical_levels": [{"from_charge": "0", "to_charge": "−1", "above_valence_edge_in_hse06_ev": 2.87, "below_conduction_edge_in_hse06_ev": 1.77}, {"from_charge": "−1", "to_charge": "0", "above_valence_edge_in_hse06_ev": 0.37, "below_conduction_edge_in_hse06_ev": 4.27}, {"from_charge": "−1", "to_charge": "−2", "above_valence_edge_in_hse06_ev": 2.88, "below_conduction_edge_in_hse06_ev": 1.75}, {"from_charge": "−2", "to_charge": "−1", "above_valence_edge_in_hse06_ev": 0.92, "below_conduction_edge_in_hse06_ev": 3.72}], "u_by_charge_in_hse06_ev": {"−1": 0.3}, "states_in_hse06": [{"charge": "+1", "unpaired_electrons": 1, "carriers": "some trapped elsewhere in the film", "lowest_of_the_charges_tried_at_fermi_levels": "below 0.81 eV", "formation_energy_in_r2scan_ev": 8.23, "correction_included_in_hse06_ev": 0.08, "bonds_of_the_added_Pb": "N at 2.02, O at 2.08, O at 2.09, O at 2.10, O at 2.43 Å", "atoms_with_most_spin": [{"atom": "N39", "spin": 0.81, "from_the_added_atom_angstrom": 7.0, "bonds": "Si at 1.75, Hf at 2.22, Hf at 2.28 Å"}, {"atom": "N37", "spin": 0.11, "from_the_added_atom_angstrom": 6.2, "bonds": "Si at 1.70, Si at 1.70, Hf at 2.21 Å"}], "other_minima": [{"uncorrected_energy_over_this_in_hse06_ev": 0.58, "unpaired_electrons": 1}], "unpaired_electrons_tried_in_either_method": [1], "starts": {"HSE06": 3, "r²SCAN": 15}, "largest_force_ev_per_angstrom": 0.033, "relaxed_positions_of_atoms_that_moved_over_0.15_angstrom": {"N33": [4.25, 9.92, 7.4], "N35": [5.71, 10.63, 1.72], "N37": [3.78, 7.11, 7.12], "N39": [1.59, 8.79, 6.79], "O50": [7.31, 10.32, 4.11], "O66": [8.37, 7.9, 4.22], "Si95": [2.97, 9.78, 6.34], "Pb110": [7.03, 9.25, 2.35]}}, {"charge": "0", "unpaired_electrons": 0, "lowest_of_the_charges_tried_at_fermi_levels": "above 0.81 eV and below 1.55 eV", "formation_energy_in_r2scan_ev": 8.51, "bonds_of_the_added_Pb": "N at 2.02, O at 2.09, O at 2.09, O at 2.10, O at 2.42 Å", "unpaired_electrons_tried_in_either_method": [0], "starts": {"HSE06": 1, "r²SCAN": 14}, "largest_force_ev_per_angstrom": 0.021, "relaxed_positions_of_atoms_that_moved_over_0.15_angstrom": {"N35": [5.75, 10.66, 1.75], "O50": [7.34, 10.32, 4.11], "O81": [8.72, 10.22, 6.04], "Pb110": [7.05, 9.23, 2.35]}}, {"charge": "−1", "unpaired_electrons": 1, "carriers": "on or beside the defect", "lowest_of_the_charges_tried_at_fermi_levels": "above 1.55 eV and below 1.84 eV", "formation_energy_in_r2scan_ev": 9.39, "correction_included_in_hse06_ev": 0.2, "bonds_of_the_added_Pb": "N at 2.11, O at 2.18, O at 2.23, O at 2.33, O at 2.55 Å", "atoms_with_most_spin": [{"atom": "Pb110", "spin": 0.31}, {"atom": "N35", "spin": 0.28, "from_the_added_atom_angstrom": 2.1, "bonds": "Si at 1.69, Si at 1.69, Pb at 2.11 Å"}, {"atom": "O49", "spin": 0.15, "from_the_added_atom_angstrom": 2.3, "bonds": "Si at 1.62, Hf at 2.22, Pb at 2.33 Å"}], "unpaired_electrons_tried_in_either_method": [1], "starts": {"HSE06": 1, "r²SCAN": 12}, "largest_force_ev_per_angstrom": 0.036, "relaxed_positions_of_atoms_that_moved_over_0.15_angstrom": {"Hf14": [4.16, 0.02, 9.11], "N35": [5.87, 10.78, 1.74], "O40": [6.01, 7.91, 5.48], "O45": [7.53, 9.88, -0.09], "O49": [6.15, 7.05, 2.97], "O50": [7.34, 10.31, 4.09], "O54": [7.39, 5.68, 4.99], "O58": [2.31, 0.43, 9.74], "O74": [4.24, 1.33, 1.79], "O81": [8.73, 10.24, 6.03], "Si99": [6.89, 7.06, 4.41], "Pb110": [7.03, 9.11, 2.29]}}, {"charge": "−2", "unpaired_electrons": 0, "carriers": "on or beside the defect", "lowest_of_the_charges_tried_at_fermi_levels": "above 1.84 eV", "formation_energy_in_r2scan_ev": 10.7, "correction_included_in_hse06_ev": 0.7, "bonds_of_the_added_Pb": "N at 2.17, O at 2.29, O at 2.32, O at 2.56, O at 2.56 Å", "unpaired_electrons_tried_in_either_method": [0, 2], "starts": {"HSE06": 1, "r²SCAN": 19}, "largest_force_ev_per_angstrom": 0.022, "relaxed_positions_of_atoms_that_moved_over_0.15_angstrom": {"Hf12": [9.2, 11.11, 0.55], "Hf14": [4.12, 0.01, 9.15], "N29": [5.91, 0.74, 10.31], "N33": [3.94, 9.93, 7.64], "N35": [5.9, 10.82, 1.75], "O40": [6.01, 7.88, 5.46], "O42": [7.64, 4.93, 2.22], "O44": [8.57, 0.62, 9.77], "O45": [7.52, 9.91, -0.13], "O47": [4.22, 6.25, 4.63], "O49": [6.12, 6.77, 3.04], "O50": [7.36, 10.32, 4.08], "O53": [7.5, 6.77, 0.42], "O54": [7.44, 5.68, 5.12], "O58": [2.28, 0.41, 9.8], "O66": [8.32, 7.77, 4.18], "O67": [3.33, 10.15, 2.56], "O74": [4.19, 1.34, 1.77], "O78": [3.6, 8.85, 5.19], "O81": [8.74, 10.24, 6.03], "O85": [0.04, 10.57, 10.74], "Si94": [0.73, 0.12, 9.66], "Si99": [6.9, 6.98, 4.41], "Pb110": [7.02, 9.02, 2.22]}}]}